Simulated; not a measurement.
{"title": "Dissociative adsorption, on bare Ta(110): N₂H₄ dissociates at its N–N bond", "sort": "dissociative adsorption", "process": "Steps of this sort occur in chemical vapour and atomic layer deposition. These molecules and this surface are one of many combinations that were calculated for comparison, and need not be a working process.", "equation": "N₂H₄ → NH₂* + NH₂*", "notation": "A star marks what is bound to the surface.", "surface": "bare Ta(110)", "molecules": ["N₂H₄, hydrazine"], "series": [{"series": "on several surfaces: N₂H₄ dissociates at its N–N bond", "what_changes": "the surface", "here": "bare Ta(110)"}], "method": {"slab": "The slab was cut from the bulk crystal, with 4 atomic layers. The lowest 2 are held at the bulk's places. The cell has r²SCAN+rVV10's own lattice constants. For this record DFT relaxed all but the 32 held atoms of the slab's 64 (Ta₆₄), in a periodic cell of 11.41 by 11.41 Å at 109° (1.23 nm²) that is 22.5 Å high.", "dft": "Plane-wave PAW DFT in our DFT code, with a cutoff of 510 eV (around which the plane waves fade out), a 3×3 mesh of k-points shifted from Γ by 0.5 and 0.5 of a step, Gaussian smearing of 0.2 eV and a dipole correction. Each gas is one molecule in a box, at the same cutoff. Structures were converged on r²SCAN+rVV10's own forces, to 0.03 eV/Å unless a doubt says otherwise, by our optimiser, in which a learned potential only chooses the next point. Each energy is then a single point with a search for lower electronic states, magnetic ones included. The values in rev-vdW-DF2 and RPBE are such single points on r²SCAN+rVV10's structures, and not those methods' own minima or saddles. RPBE has no dispersion term, so can put a state that dispersion binds, as it does a large adsorbed molecule, far too high.", "search": "Paths were searched with the potential PET-MAD (PET-MAD-S 1.6, learned from r²SCAN without spin), with D3(BJ) added. From 3 choices of reacting atoms it relaxed 224 poses with the bonds half made, tried to climb from 36 of them to saddles, and drove the bonds from 20 other starts, and found 25 paths, repeats included. The choices were of these sorts: over one Ta atom; with the molecule's N brought to a Ta atom bonded to ten Ta, and its N to a Ta atom bonded to ten Ta. A second learned potential made 156 further searches for saddles and relaxed 200 poses of the adsorbed gas. The path that is given began as the second potential's proposal. 9 of the lowest paths were then tried in DFT. The record gives one that runs downhill from the gas if there is one, and otherwise the lowest, preferring those without side reactions. Each saddle has a negative curvature in DFT, and was followed down on both sides. A lower path, or another reaction altogether, may exist. Any barrier between the gas and the path's start wasn't searched for in DFT.", "zero_point_terms": "They are harmonic, from the vibrations of 8 atoms at and around the reacting bonds, with all the others held. Each is for r²SCAN+rVV10's own states, and needn't suit a method whose value is between others.", "warnings": "The optimiser's points go through the program's interface for dynamics, which can warn of a trajectory's energy whenever the search jumps to an unrelated structure. A real change of electronic state at a given structure shows against its single point, and is then listed as a doubt."}, "known_errors": ["This sort of step missed our check against measurements. Against 10 barriers from the gas to the dissociation of H₂, CH₄ and NH₃ on elemental metals, derived from experiments, r²SCAN+rVV10 was off by 0.34 eV on average (55% of their mean size), and too low in 9. Of 24 differences over 0.3 eV between those cases, r²SCAN+rVV10 had the right sign in 24, and was off by 0.26 eV (35%) on average. Most of the references are for a rigid face, where ours relaxes. That of H₂ on Ru is on the way in from the gas, where ours is a later saddle. No precursor was checked.", "In 97 random steps of this kind, searched with one potential, a second search with twice the tries found a path more than 0.1 eV lower, or one with no barrier, in 16, where barriers averaged 0.9 eV. Three slower ones hadn't ended, and neither search can find a mechanism that wasn't among its routes.", "On our structures, mostly of non-metals, VASP's single points repeated 133 of r²SCAN+rVV10's barriers to 0.008 eV on average (1% of their mean size), and 159 reaction energies to 0.012 eV (1%). A finer k-mesh moved such values by under 0.01 eV on average (under 1%), and by 0.17 eV at most.", "Energies are electronic ones, extrapolated to no smearing, with no zero-point, thermal or entropy terms and no spin–orbit coupling. They hold for this slab and coverage, and the slab's size wasn't varied for this case."], "reacting_bonds": {"site_and_mechanism": "with the molecule's N brought to a Ta atom bonded to ten Ta, and its N to a Ta atom bonded to ten Ta", "bonds_to_break": ["N65–N66"], "pairs_that_the_search_drew_together": ["N65–Ta50", "N66–Ta61"]}, "outcome": "One saddle was found on the path.", "values": [{"quantity": "barrier", "definition": "The energy of the saddle less that of the adsorbed complex. The path itself starts 0.12 eV above the latter, and no barrier between those two was calculated.", "eV": {"r²SCAN+rVV10": 0.23, "rev-vdW-DF2": 0.32, "RPBE": 0.49}, "agreement": "The slab's 2 methods with dispersion span 0.09 eV, or 39% of r²SCAN+rVV10's value.", "zero_point_term_to_add_eV": {"r²SCAN+rVV10": -0.16}}, {"quantity": "saddle's energy from the gas", "definition": "The energy of the saddle less that of the reactants apart. It's negative where the saddle lies below the gas's level.", "eV": {"r²SCAN+rVV10": -1.66, "rev-vdW-DF2": -1.32, "RPBE": -0.46}, "agreement": "The slab's 2 methods with dispersion agree on the sign, and span 0.34 eV, or 20% of r²SCAN+rVV10's value. RPBE, without dispersion, has the same sign as r²SCAN+rVV10.", "zero_point_term_to_add_eV": {"r²SCAN+rVV10": -0.09}}, {"quantity": "reverse barrier", "definition": "The energy of the saddle less that of the path's end.", "eV": {"r²SCAN+rVV10": 3.46, "rev-vdW-DF2": 3.24, "RPBE": 3.25}, "agreement": "The slab's 2 methods with dispersion span 0.22 eV, or 6% of r²SCAN+rVV10's value.", "zero_point_term_to_add_eV": {"r²SCAN+rVV10": -0.01}}, {"quantity": "adsorption energy", "definition": "The energy of the adsorbed complex less that of the reactants apart. It's negative where the gas binds, before it reacts. Only places near the reacting sites were searched.", "eV": {"r²SCAN+rVV10": -1.89, "rev-vdW-DF2": -1.64, "RPBE": -0.95}, "agreement": "The slab's 2 methods with dispersion agree on the sign, and span 0.25 eV, or 13% of r²SCAN+rVV10's value. RPBE, without dispersion, has the same sign as r²SCAN+rVV10.", "zero_point_term_to_add_eV": {"r²SCAN+rVV10": 0.07}}, {"quantity": "reaction energy", "definition": "The energy of the path's end less that of the reactants apart. It's negative where the step releases energy. The product is the minimum in which this path ends, and may not be the lowest.", "eV": {"r²SCAN+rVV10": -5.12, "rev-vdW-DF2": -4.56, "RPBE": -3.71}, "agreement": "The slab's 2 methods with dispersion agree on the sign, and span 0.56 eV, or 11% of r²SCAN+rVV10's value. RPBE, without dispersion, has the same sign as r²SCAN+rVV10.", "zero_point_term_to_add_eV": {"r²SCAN+rVV10": -0.08}}, {"quantity": "reaction energy to the lowest product found", "definition": "The same equation's energy, to the lowest product of a separate search over sites and conformers, which a learned potential proposed and DFT relaxed. No path to that product was calculated. This case's series take this value. Its route or site, before it relaxed: over one Ta atom. In it N65 is bonded to H68, H67, Ta49, Ta50 and Ta54; N66 is bonded to H70, H69, Ta55, Ta51 and Ta50. It's the lower of the two in r²SCAN+rVV10, but in RPBE the product of the plain reaction energy lies lower.", "eV": {"r²SCAN+rVV10": -5.2, "rev-vdW-DF2": -4.57, "RPBE": -3.63}, "agreement": "The slab's 2 methods with dispersion agree on the sign, and span 0.63 eV, or 12% of r²SCAN+rVV10's value. RPBE, without dispersion, has the same sign as r²SCAN+rVV10."}], "rate_constants": {"about": "log₁₀ of rates in s⁻¹ over one saddle at one site, by harmonic transition-state theory. Each takes its method's energies, and r²SCAN+rVV10's quantum vibrations of the atoms that the zero-point terms cover, with those under 50 cm⁻¹ raised to that. The spread is that of the methods with dispersion. It isn't the whole error, since tunnelling, other paths, anharmonic motion and the other atoms' entropy are left out. None is given where a barrier is too low for the theory, or from a molecule that the method binds by under 3kT. They haven't been checked against measurements, and aren't rates of growth or etching.", "tables": [{"of": "From the adsorbed complex over the saddle. The molecule can desorb instead, so this doesn't rank gases by how readily they react.", "rates": [{"celsius": 100, "log10_per_second": {"r²SCAN+rVV10": 11.5, "rev-vdW-DF2": 10.3, "RPBE": 7.9}, "spread_in_decades": 1.2}, {"celsius": 200, "log10_per_second": {"r²SCAN+rVV10": 11.7, "rev-vdW-DF2": 10.8, "RPBE": 9.0}, "spread_in_decades": 0.9}, {"celsius": 300, "log10_per_second": {"r²SCAN+rVV10": 11.9, "rev-vdW-DF2": 11.2, "RPBE": 9.6}, "spread_in_decades": 0.7}, {"celsius": 400, "log10_per_second": {"r²SCAN+rVV10": 12.1, "rev-vdW-DF2": 11.4, "RPBE": 10.1}, "spread_in_decades": 0.7}]}, {"of": "Backwards from the path's end over the saddle.", "rates": [{"celsius": 100, "log10_per_second": {"r²SCAN+rVV10": -34.0, "rev-vdW-DF2": -31.0, "RPBE": -31.2}, "spread_in_decades": 3.0}, {"celsius": 200, "log10_per_second": {"r²SCAN+rVV10": -24.1, "rev-vdW-DF2": -21.8, "RPBE": -21.9}, "spread_in_decades": 2.3}, {"celsius": 300, "log10_per_second": {"r²SCAN+rVV10": -17.8, "rev-vdW-DF2": -15.8, "RPBE": -15.9}, "spread_in_decades": 2.0}, {"celsius": 400, "log10_per_second": {"r²SCAN+rVV10": -13.3, "rev-vdW-DF2": -11.6, "RPBE": -11.7}, "spread_in_decades": 1.7}]}]}, "notes": ["In the potential, 3 of the 25 paths that were found reached the product with no saddle."], "states": {"about": "All of these are r²SCAN+rVV10's, unless a key names another method. An atom's number is its place in the cell, and a bonded neighbour is any atom within about 1.3 times the sum of the covalent radii, which at a saddle can be a mere contact. Energies count from the surface before the step, with any arriving gas far away. An imaginary wavenumber is from DFT's curvature along a direction that the optimiser's model gave, so its size is a lower limit. Stiff vibrations are the harmonic ones above 1300 cm⁻¹, of the atoms around the reacting bonds alone. Where a molecule has no bound empty level, its LUMO is a state of its box. A d band's centre is taken from 10 eV below the Fermi level to 5 eV above. The dipole is the whole cell's, and is positive where its positive end is on top.", "in_order": [{"state": "the surface before the step", "is": "a minimum", "bonded_neighbours_Å": {"Ta50": "10 Ta at 2.78 to 3.30", "Ta61": "10 Ta at 2.78 to 3.30"}, "bader_charges_e": {"Ta50": -0.13, "Ta61": -0.13}, "work_function_eV": 4.98, "d_band_centres_from_the_fermi_level_eV": {"Ta50": 0.65, "Ta61": 0.65}, "dipole_e_Å": 0.04}, {"state": "the arriving gas", "is": "a molecule of N₂H₄", "lengths_Å": {"N65–N66": 1.43}, "stiff_vibrations_per_cm": [1305, 1338, 1673, 1686, 3441, 3453, 3547, 3556], "bonded_neighbours_Å": {"N65": "H68 1.01, H67 1.02, N66 1.43", "N66": "H69 1.01, H70 1.02, N65 1.43"}, "bader_charges_e": {"N65": -0.69, "N66": -0.69}, "homo_lumo_gap_eV": {"r²SCAN+rVV10": 5.77}}, {"state": "the adsorbed complex", "is": "a minimum off the path, the lowest that was found with the gas whole, which may lie at another site", "energy_eV": -1.89, "lengths_Å": {"N65–N66": 1.46, "N66–Ta50": 2.34, "N65–Ta49": 2.34}, "stiff_vibrations_per_cm": [1362, 1584, 1588, 3363, 3367, 3450, 3457], "bonded_neighbours_Å": {"Ta49": "N65 2.34, 10 Ta at 2.79 to 3.37", "Ta50": "N66 2.34, 10 Ta at 2.79 to 3.37", "N65": "H68 1.02, H67 1.02, N66 1.46, Ta49 2.34", "N66": "H69 1.02, H70 1.02, N65 1.46, Ta50 2.34"}, "bader_charges_e": {"Ta49": 0.16, "Ta50": 0.16, "N65": -0.81, "N66": -0.81, "sum over the atoms from the gas": -0.01}, "work_function_eV": 3.86, "dipole_e_Å": 0.8, "other_bonds_since_the_reactants": "Ta49–N65 and Ta50–N66 formed"}, {"state": "the path's start", "is": "a minimum", "energy_eV": -1.76, "lengths_Å": {"N65–N66": 1.48, "N65–Ta50": 2.36, "N66–Ta61": 2.35}}, {"state": "the saddle", "is": "a saddle", "energy_eV": -1.66, "lengths_Å": {"N65–N66": 1.68, "N65–Ta50": 2.28, "N66–Ta61": 2.28}, "imaginary_wavenumber_per_cm": 588, "stiff_vibrations_per_cm": [1463, 1475, 2973, 2984, 3351, 3359], "bonded_neighbours_Å": {"Ta50": "N65 2.28, 10 Ta at 2.79 to 3.49", "Ta61": "N66 2.28, 10 Ta at 2.79 to 3.49", "N65": "H68 1.03, H67 1.05, N66 1.68, Ta50 2.28, Ta62 2.62", "N66": "H69 1.03, H70 1.05, N65 1.68, Ta61 2.28, Ta49 2.63"}, "bader_charges_e": {"Ta50": 0.09, "Ta61": 0.09, "N65": -0.95, "N66": -0.95, "sum over the atoms from the gas": -0.37}, "work_function_eV": 4.08, "dipole_e_Å": 0.65, "other_bonds_since_the_reactants": "Ta49–N66 and Ta62–N65 formed"}, {"state": "the path's end", "is": "a minimum", "energy_eV": -5.12, "lengths_Å": {"N65–N66": 3.1, "N65–Ta50": 2.21, "N66–Ta61": 2.21}, "stiff_vibrations_per_cm": [1517, 1566, 3428, 3431, 3486, 3488], "bonded_neighbours_Å": {"Ta50": "N65 2.21, 10 Ta at 2.80 to 3.57", "Ta61": "N66 2.21, 10 Ta at 2.80 to 3.57", "N65": "H68 1.02, H67 1.02, Ta62 2.20, Ta50 2.21", "N66": "H70 1.02, H69 1.02, Ta49 2.19, Ta61 2.21"}, "bader_charges_e": {"Ta50": 0.28, "Ta61": 0.28, "N65": -1.38, "N66": -1.39, "sum over the atoms from the gas": -1.29}, "work_function_eV": 4.32, "dipole_e_Å": 0.49, "other_bonds_since_the_reactants": "Ta49–N66 and Ta62–N65 formed"}]}, "structures": {"about": "Positions in Å of the reacting groups and the atoms that hold them, with the vacuum along +z. The slab is periodic in its plane, so two bonded atoms may be printed a cell apart. The minima and saddles are r²SCAN+rVV10's.", "the path's start": "Ta49 3.85 5.34 12.86; Ta50 2.88 8.16 12.95; Ta61 0.92 5.29 12.95; Ta62 -0.05 8.11 12.87; N65 1.83 7.46 14.94; N66 1.95 5.99 14.95; H67 0.83 7.65 15.13; H68 2.35 7.88 15.72; H69 1.43 5.58 15.73; H70 2.95 5.80 15.14", "the saddle": "Ta49 3.83 5.35 12.89; Ta50 2.88 8.17 12.93; Ta61 0.92 5.28 12.93; Ta62 -0.02 8.10 12.89; N65 1.71 7.54 14.78; N66 2.08 5.91 14.78; H67 0.70 7.49 15.03; H68 2.18 8.00 15.57; H69 1.61 5.46 15.58; H70 3.10 5.96 15.04", "the path's end": "Ta49 3.88 5.44 12.97; Ta50 2.90 8.21 12.97; Ta61 0.91 5.24 12.97; Ta62 -0.08 8.00 12.97; N65 1.39 8.19 14.59; N66 2.41 5.26 14.59; H67 1.33 7.44 15.28; H68 1.29 9.04 15.14; H69 2.51 4.41 15.15; H70 2.45 6.02 15.27"}, "run_times": ["search for the step's paths with the learned potential PET-MAD and D3(BJ) (70 atoms): 1,127 s on 16 vCPUs (Intel Xeon).", "first guesses at the step's saddles with the learned potential PET-MAD and D3(BJ) (70 atoms): 198 s on 16 vCPUs (Intel Xeon).", "searches for saddles and their ends with a learned potential, and not DFT, 3 runs (70 atoms): 31 to 161 s each on one shared H100.", "turning groups about their bonds, with no energies: 2 s on 4 vCPUs (AMD EPYC).", "relaxations with a learned potential, and not DFT, 2 runs (70 atoms): 13 to 45 s each on one shared H100.", "checks of the proposed structures with the learned potential PET-MAD and D3(BJ), 2 runs (70 atoms): 18 to 46 s each on 8 vCPUs (AMD EPYC, Intel Xeon).", "r²SCAN+rVV10 relaxation in our DFT code, with the learned potential PET-MAD choosing the steps, 9 runs (64 to 70 atoms): 235 to 544 s each on 16 vCPUs (AMD EPYC, Intel Xeon Platinum 8375C).", "r²SCAN+rVV10 single point in our DFT code, with a search for lower electronic states, 12 runs (64 to 70 atoms): 1,048 to 4,017 s each on 16 vCPUs (AMD EPYC, Intel Xeon, Intel Xeon 6975P-C).", "r²SCAN+rVV10 relaxation of a molecule in our DFT code, with the learned potential PET-MAD choosing the steps (6 atoms): 12 s on 8 vCPUs (AMD EPYC).", "r²SCAN+rVV10 single point of a molecule in our DFT code, with a search for lower electronic states (6 atoms): 12 s on 8 vCPUs (AMD EPYC).", "r²SCAN+rVV10 search for saddles and their ends in our DFT code, with the learned potential PET-MAD choosing the steps (70 atoms): 52,024 s on 16 vCPUs (Intel Xeon).", "search for the lowest product with the learned potential PET-MAD and D3(BJ) (70 atoms): 184 s on 16 vCPUs (Intel Xeon).", "rev-vdW-DF2 single point in our DFT code, with a search for lower electronic states, 2 runs (64 to 70 atoms): 747 to 1,046 s each on 16 vCPUs (Intel Xeon).", "RPBE single point in our DFT code, with a search for lower electronic states, 2 runs (64 to 70 atoms): 625 to 2,607 s each on 16 vCPUs (Intel Xeon).", "rev-vdW-DF2 single point of a molecule in our DFT code, with a search for lower electronic states (6 atoms): 9 s on 8 vCPUs (AMD EPYC).", "RPBE single point of a molecule in our DFT code, with a search for lower electronic states (6 atoms): 5 s on 8 vCPUs (AMD EPYC).", "rev-vdW-DF2 single points on 3 structures in our DFT code, with a search for lower electronic states (70 atoms): 2,833 s on 16 vCPUs (Intel Xeon).", "RPBE single points on 3 structures in our DFT code, with a search for lower electronic states (70 atoms): 1,368 s on 16 vCPUs (AMD EPYC).", "r²SCAN+rVV10 force constants by finite differences in our DFT code, 4 runs (64 to 70 atoms): 1,253 to 4,758 s each on 16 vCPUs (Intel Xeon).", "r²SCAN+rVV10 force constants by finite differences in our DFT code (6 atoms): 61 s on 8 vCPUs (AMD EPYC)."]}